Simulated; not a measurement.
{"formula": "SrTiN2", "space_group": "P4/nmm", "property": "point defect", "of": {"defect": "La on Sr's site"}, "method": {"name": "r²SCAN supercell at one k-point, searched from several starting structures in PBEsol, corrected for its size, and set against HSE06's band edges", "program": "VASP 6.6.1, with our DFT code for the band edges and the permittivity, and pydefect 0.10.1 for the correction", "known_error": "Twenty donors' levels were 0.15 eV from measured ones on average, but the seven deeper than 0.1 eV were 0.4 off and the worst 1.4; formation energies were 0.5 eV off for Schottky and Frenkel pairs, nearly all in halides, and a like calculation of neutral oxygen vacancies was 0.8 eV off."}, "notes": ["Charges from +1 to −1 were calculated, in a supercell of 64 atoms whose images lie 10.9 Å apart. There, at one mean-value k-point, away from Γ, VASP relaxed ten defect structures with PBEsol, and then, with r²SCAN, the best at each charge that the defect held. A relaxation stops, often at its first step in the second functional, once it is predicted to gain under 4 meV more in the first or 8 meV in the second, and that gain is counted. One that runs out of steps may have up to 50 meV left. The size correction (after Kumagai and Oba) uses a static permittivity of 19 to 28 by axis.", "N₂ is taken as no richer than at 1000 K and 1 bar, and all else is at 0 K.", "Only the nearest neighbours are listed, so longer bonds may be left out.", "The remaining notes are on the crystal's structure and ground state.", "The gap in r²SCAN is typically 20 to 30% too narrow, by our tests."], "caution": "Some of these results are doubtful; see the notes after them.", "structure": {"origin_choice": 2, "cell": {"a": 3.879, "c": 7.706}, "sites": [["Sr", "2c", 0.25, 0.25, 0.3382], ["Ti", "2c", 0.25, 0.25, 0.9133], ["N", "2a", 0.75, 0.25, 0], ["N", "2c", 0.25, 0.25, 0.6765]], "relaxed_in": "r²SCAN", "starting_structure": "a calculated one from the Materials Project"}, "values": {"host_band_gap_eV": 1.96, "stable_charges": [1, 0], "further_charges_may_be_stable": true, "transition_levels": [{"charges": "+1/0", "above_valence_band_eV": 1.95, "below_conduction_band_eV": 0.01, "kind": "shallow donor"}], "formation_energy_with_fermi_level_at_valence_band_top_eV": {"+1": -2.11, "0": -0.16}, "formation_energy_with_fermi_level_in_mid_gap_eV": -1.13, "growth_for_these_energies": {"favours_the_defect": "most", "chemical_potentials_from_elements_at_0_K_eV": {"La": -0.51, "Sr": 0.0}, "in_equilibrium_with": ["solid LaN from our own calculations", "solid TiN from the Materials Project"]}}, "ground_state": {"method": "r²SCAN", "program": "our DFT code", "energy_above_hull_meV_per_atom": 0, "magnetic_order": "none"}, "notes_on_the_results": {"notes": ["Its formation energy is below zero at every Fermi level, so either the crystal takes up this defect in bulk, or a competing phase that would limit it isn't listed.", "Aligned by the mean electrostatic potential, HSE06's valence-band top lies 0.46 eV below r²SCAN's, and its conduction-band bottom 0.32 eV above r²SCAN's, whose gap is 1.17 eV with the supercell's settings. Unless it is said below, a deep level stays put while those edges move, so its depth changes by that edge's shift.", "The level (+1/0) is shallow: no deeper state of its electron was found by a search that began in PBEsol, and a hydrogen-like model with a calculated band mass of 0.32 free-electron masses binds it by under 0.01 eV.", "At a charge of +1, it has 5 N at 2.47 to 2.65 Å, where Sr had 5 N at 2.61 to 2.75 Å.", "Where La has a partly filled d or f shell, its levels are less sure, since r²SCAN misplaces such a shell. At a charge of −1 the extra electrons spread widely from each of the search's usual starting structures that settled in PBEsol, whose conduction band lies too low. So four distorted starting structures were relaxed again at a k-point where that band lies 0.54 eV higher. None gave a settled structure with those electrons localised in the gap. A DX centre isn't ruled out."]}, "run_times": {"this_property": ["Our DFT code, r²SCAN single point (8 atoms, 72 k-points): 4 s on 4 vCPUs (AMD EPYC).", "Our DFT code, HSE06 single point with band energies (8 atoms, 128 k-points, bands at 4 k-points): 36 s on 16 vCPUs (Intel Xeon).", "Our DFT code, r²SCAN single point with band energies (8 atoms, 216 k-points, bands at 4 k-points): 6 s on 4 vCPUs (Intel Xeon 6975P-C).", "Our DFT code, r²SCAN DFPT Γ-point phonons, permittivity and Born charges with their ground state (8 atoms, 192 k-points, further k-points of its own for the field's response): 53 s on 4 vCPUs (Intel Xeon 6975P-C).", "pydefect, finite-size charge corrections, 9 runs: 2 s each on 4 vCPUs, summing to 18 s.", "Its runs, timed or not, include those on the perfect crystal, and any on an element, but not those behind its hull of competing phases."]}}